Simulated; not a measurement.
{"fragment": "CCO", "formula": "C2O", "covered_by": "O*, 21 in the cell, or 18.9 a nm²", "face": "Mo(321)", "about": "Part of a network of reactions for the thermal atomic layer deposition of Mo on itself. The slab was cut from the crystal at rev-vdW-DF2's lattice (a = 3.149 Å), and is 8.2 Å thick, with its lowest 45% of atoms held. It has narrow (110) terraces, between close-packed steps. In rev-vdW-DF2's tests of this slab with Cl, CO and an adatom, a finer k-mesh than the energies' moved an energy of adsorption by up to 0.02 eV (0.9%), a wider cell (where the site was the same) by 0.010 eV (0.5%), and more held layers by 0.007 eV (0.4%), where the percentages are of those energies' mean size.", "method": "Plane-wave PAW DFT in our DFT code. rev-vdW-DF2 made the structures and vibrations, from starts that learned potentials proposed, and r²SCAN+rVV10, optB88-vdW and RPBE are single points on those structures. optB88-vdW is close kin to rev-vdW-DF2, so their agreement shows little. RPBE has no dispersion, so it binds large fragments too weakly, to the slab and to each other. A star marks what is adsorbed. Energies are electronic, with no zero-point energy unless they say so. PET-MAD ran with D3 dispersion. The slab is Mo66, with its lowest 30 atoms held, in a cell of 1.11 nm² by 27.5 Å, with a dipole correction. Its k-mesh is 2×2 shifted for structures and 3×3 for energies, which are extrapolated from a Gaussian smearing of 0.2 eV. Each energy had a search for lower electronic states. rev-vdW-DF2's also tested for a magnet, and the other methods have spin only where it found one. In a bond or a structure the slab's atoms are marked (s) and the layer's (l), and z is from the slab's highest atom under the layer alone. Atoms count as bonded within 1.22 times the sum of their covalent radii plus 0.1 Å, and hollows of different stacking aren't told apart. Wavenumbers are with the slab held still, so by the reduced mass the stretch of a bond to one of its atoms is too low, by up to about half where that atom is much the lighter. The layer is held still too, so the stretch of a heavy atom's bond to one of its light atoms can be several times too low. The layer's copies are spectators, and whatever the equation names is added to them. Every structure has that same count, which stay whole on the slab but are arranged anew, and its energy is taken against the layer alone, as its own search arranged it, which needn't be the lowest way. What is added can squeeze the spectators into the rest of a small cell, which can cost more than on a wide face at this coverage. Only a metal atom that is added, bare or in a complex, may bond to spectators, and not if one of its ligands is their like. Any other bond to one counts as another species, and so as another step. Whether such a layer would form, or last at a process's temperature, isn't tested here.", "the_layer_alone_in_rev-vdW-DF2": {"copies_by_their_bonds": {"O to 3 Mo": 8, "O to 2 Mo": 6, "O to 4 Mo": 4, "O to 6 Mo": 2, "O to 5 Mo": 1}, "copies_under_a_slab_atom": 5, "it_rebuilds_the_face": "It moves atoms of the slab by up to about 1.4 Å."}, "known_errors": ["Against 9 binding energies of H, O and small molecules on Ru, Rh and Ir, derived from measurements, the mean absolute error was 0.33 eV (29% of the mean size) in rev-vdW-DF2, 0.49 (43%) in r²SCAN+rVV10, 0.33 (29%) in optB88-vdW and 0.29 (25%) in RPBE. In rev-vdW-DF2, all of them were too strong. RPBE's error is mostly that of NH₃ and two alkanes, which it binds too weakly or not at all. In rev-vdW-DF2, 7 differences between them of over 0.2 eV (0.61 on average) were 25% off, and 100% had the right sign. So rev-vdW-DF2 missed our pass mark (0.2 eV and 25%, with differences under 50% off and 85% right in sign). Trends between faces are barely tested. No measured case had a halogen, a precursor or a large ligand, or was on Mo or a compound.", "No measured case had B, Si, P, a bare cluster or a C–C scission, and the error in an energy of formation grows with each atom.", "That check is of clean faces. Among spectators only two values were checked, water's binding among O on Ru and CO's barrier to burning among O on Rh (with 0.44 of a layer, against the measured 0.5), and the mean absolute error was 0.18 eV (20% of the mean size) in rev-vdW-DF2, 0.33 (37%) in r²SCAN+rVV10, 0.18 (21%) in optB88-vdW and 0.27 (30%) in RPBE. These are too few for a pass.", "A lower arrangement may exist. A fragment that is no step's reactant has seldom had such a start.", "Of 161 random states and tops on covered faces, a search twice as long from another seed found one lower by over 0.1 eV for 29 (18%), by 1.12 eV at most, and only a higher one for 25. It found one for 1 of the 2 that had none.", "In 14 random cases with no spin in the narrower cells, VASP's r²SCAN+rVV10 gave the saddles' heights over their two ends within 0.008 eV of this program's on average (1.0% of their mean size), and 0.04 eV at worst."], "search": "The learned potential PET-MAD relaxed 124 starts, and then 64 changes to the lowest. Some were set aside, as two spectators came within bonding distance (44 starts); it bonded to a spectator (32 starts); one of the slab's atoms left its site (18 starts); a spectator rose out of contact with the slab (2 starts). Another learned potential relaxed the lowest again. DFT relaxed 5 of the proposed structures.", "reaction": "2 CH4(g) + H2O(g) → CCO* + 5 H2(g)", "its_energy_eV": {"covered": {"rev-vdW-DF2": 4.84, "r²SCAN+rVV10": 5.11, "optB88-vdW": 4.74, "RPBE": 6.06, "range": "1.32 eV, 25% of their mean size (0.37 eV without RPBE)", "signs": "agree"}, "clean": {"rev-vdW-DF2": 1.48, "r²SCAN+rVV10": 1.69, "optB88-vdW": 1.51, "RPBE": 2.46}}, "rise_from_the_clean_face_eV": {"rev-vdW-DF2": 3.36, "r²SCAN+rVV10": 3.42, "optB88-vdW": 3.24, "RPBE": 3.6, "range": "0.36 eV, 11% of their mean size (0.18 eV without RPBE)", "signs": "agree"}, "in_rev-vdW-DF2": {"bonded": "C to 3 Mo", "bonded_on_the_clean_face": "C to 3 Mo (×2); O to 2 Mo", "bonds_to_the_slab_Å": {"C1–Mo(s)": [2.13, 2.16, 2.44]}, "own_bonds_Å": {"C1–C2": 1.33, "C2–O3": 1.16}, "bader_charge_e": -0.66, "bader_charges_e": {"C1": -0.48, "C2": 0.84, "O3": -1.03}, "work_function_eV": {"the_layer_alone": 6.31, "with_it": 6.22}, "wavenumbers_cm-1": "52 102 206 364 405 575 643 1224 2075", "to_the_nearest_spectators_Å": ["C1–O(l) 2.56", "C1–O(l) 2.61", "C1–O(l) 2.72"], "structure_Å": "C1 0.00 0.00 -0.16; C2 0.54 0.75 0.80; O3 0.97 1.44 1.64; Mo(s) 0.83 0.29 -2.43; Mo(s) -1.55 -1.29 0.62; Mo(s) 0.63 -1.91 -0.85; O(l) 2.30 -0.49 -1.15; O(l) -1.17 -1.43 -2.01; O(l) -2.45 0.45 0.93"}, "notes_on_the_results": {"doubts": ["CCO*, with the layer, moves an atom of the slab by about 1.92 Å, so it doesn't simply lie on the face as that was cut.", "In rev-vdW-DF2 3 of 5 starts of CCO* didn't stay as they were. The lowest of those moved an atom of the surface by 2.1 Å, 0.13 eV above the given state."]}, "run_times": ["a search for a fragment's layers with the learned potential PET-MAD (92 atoms): 1,956 s on 16 vCPUs (AMD EPYC).", "anneals by molecular dynamics, and relaxations with a learned potential, and not DFT (87 atoms): 154 s on one shared H100.", "relaxations with a learned potential, and not DFT, 2 runs (87 to 90 atoms): 2 to 3 s each on one shared H100.", "rev-vdW-DF2 relaxation of a slab in our DFT code, 10 runs (87 to 90 atoms): 133 to 338 s each on 16 vCPUs (AMD EPYC, Intel Xeon).", "rev-vdW-DF2 single point on a slab in our DFT code, with a search for lower electronic states, 6 runs (87 to 90 atoms): 40 to 1,810 s each on 16 vCPUs (AMD EPYC, Intel Xeon).", "a search for a fragment's poses with the learned potential PET-MAD (69 atoms): 421 s on 16 vCPUs (Intel Xeon).", "a search for a fragment's poses among spectators with the learned potential PET-MAD (90 atoms): 708 s on 16 vCPUs (Intel Xeon).", "r²SCAN+rVV10 single point on a slab in our DFT code, with a search for lower electronic states, 3 runs (87 to 90 atoms): 263 to 739 s each on 16 vCPUs (AMD EPYC, Intel Xeon).", "optB88-vdW single point on a slab in our DFT code, with a search for lower electronic states, 3 runs (87 to 90 atoms): 103 to 116 s each on 16 vCPUs (Intel Xeon).", "RPBE single point on a slab in our DFT code, with a search for lower electronic states, 3 runs (87 to 90 atoms): 42 to 159 s each on 16 vCPUs (AMD EPYC, Intel Xeon).", "rev-vdW-DF2 force constants of an adsorbate by finite differences in our DFT code (90 atoms): 385 s on 16 vCPUs (AMD EPYC)."]}